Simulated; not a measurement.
{"film": "amorphous InGaZnO₄ (cooled at 3 K/ps)", "defect": "an oxygen vacancy", "method": "Plane-wave PAW DFT in VASP 6.6.1, with the potentials In_d, Ga_d_GW, Zn, O and H, at 450 eV, in a periodic amorphous cell of about 72 metal atoms, made self-consistent at the one k-point (¼, ¼, ¼). Each run begins with a rough one in PBEsol, which in a charged cell gives a BRMIX warning, as it starts from neutral atoms. Every run is a single point at a structure that r²SCAN relaxed in our DFT code, in a cell that a learned potential had quenched. A defect's structure is a minimum from a search about one site. It needn't be the lowest there, nor its charge the stable one. The cell has one defect for about 100 O, and a uniform background cancels any charge. Its O are matched to the perfect film's by the least movement, which also names any vacant site, and a distance from the defect is from the nearest of that site and its H. r²SCAN and LAK are meta-GGAs, and HSE06 is a screened hybrid. A shift is a core electron's binding energy, as XPS sees it, less its element's mean in the perfect cell. An initial-state shift has no hole, and is that of the depth of r²SCAN's 1s level, for the metals too. A shift with the hole comes from the cost in total energy of taking an electron from one atom's O 1s, In 3d, Ga 2p or Zn 2p shell and out of the cell, while the valence electrons relax, without spin, and the atoms and the other core electrons are held. That cost less the 1s level's depth is set against its mean over eight O, or two atoms of that metal, drawn at random from the perfect cell, and the difference is added to the initial-state shift. A defect's cell is aligned with the perfect one on the levels of the half of the atoms that lie furthest from the defect. The atoms described are any hydroxyl's O, the nearest metal to any H on metal and, where electrons are trapped, the nearby metal or pair of metals whose spheres gain most s electrons in r²SCAN. Beside an H, those must also match the metals that hold the electrons in our DFT code. If that leaves no O or no metal, the most changed one is added, which is that within 4 Å whose 1s level the defect moves most, up or down. In, Ga and Zn count as bonded to O within 2.65, 2.35 and 2.5 Å, and to H within 2.45, 2.2 and 2.25, and H to O within 1.3.", "film's_making": "The film is modelled by 8 cubic, periodic and stoichiometric cells of 168 atoms, with no surface and no hydrogen of their own. A learned potential cooled each from a melt, at 3 K/ps from 1,900 to 700 K, at no pressure. r²SCAN relaxed the cells to zero pressure, though a cube keeps a shear stress of about 1 GPa, and aged them: it put a vacancy (neutral, and +2) or a proton at each O, or a hydride beside each metal atom, relaxed, undid that and relaxed again, and kept any form that was over 0.04 eV lower with no O–O or metal–metal bond. A wider search can still find lower ones. A sputtered or ALD film isn't made so, and its structure may differ.", "known_errors": "An initial-state shift can have the wrong sign beside a defect: in our first 450 or so defects, r²SCAN's hole added 0.4 to 1.0 eV at a hydroxyl, and took 0.3 to 1.0 eV from a metal with trapped electrons, 0.2 ± 0.1 from a hydride's metal and 0.1 ± 0.2 from an O beside a vacancy. Beside a charged defect that was alone, with no free carriers, the shifts would be roughly 0.2 eV higher for each positive charge and lower for each negative one, which can be 100% of them, and that isn't added. The few drawn atoms leave the zero of the shifts with a hole unsure by about 0.04 eV, or 8% of a shift of 0.5 eV. In five defects' cells, a cutoff of 600 eV or four k-points moved r²SCAN's shifts by at most 0.01 eV, or 2% of their mean size. Between gases, such shifts were within about 5% of those of PySCF with all electrons, though each metal had only two or three gases. No larger cell was tried, and no second code has repeated a film.", "lab_check": "Against hydroxyls' measured O 1s shifts in eight crystalline hydroxides and oxyhydroxides, r²SCAN's were 14% (0.16 eV) off on average, mostly too small, which passes our bar of 25%. LAK's and HSE06's were 12% off. In amorphous InGaZnO₄, ZnGa₂O₄ and ZnAl₂O₄, seven separations of O 1s from a metal's line, less the same in that metal's own oxide, were 92% (0.23 eV) off in r²SCAN, which misses that bar, though the sources themselves scatter by 0.1 to 0.3 eV. The shifts of metal–metal bonds in GaSe and InSe had the right sign and were 33% too small, but are too few for a test. No shift at a vacancy or a hydride was checked.", "series": "XPS shifts: oxygen vacancies in amorphous InGaZnO₄ (cooled at 3 K/ps)", "cell": {"name": "cell 7, site 81", "atoms_with_no_defect": "In24 Ga24 Zn24 O96", "side_Å": 12.9, "film's_density_g/cm³": 5.88}, "charge": "0", "metals_about_the_vacant_site_in_the_perfect_film": "InGaZn2", "atoms_within_4_Å_of_the_defect_or_described_below,_by_their_numbers_in_this_cell,_xyz_in_Å": "the vacant site: 0.00 0.00 0.00; Ga 29: -1.09 -0.23 -1.26; Zn 69: -1.24 0.28 1.17; In 21: 1.17 -1.86 1.32; O 160: -0.72 -1.41 2.04; Zn 59: 0.82 2.69 -0.23; O 164: 0.65 -2.72 -0.53; O 139: -0.23 -0.13 -2.93; O 90: -1.01 2.90 0.21; O 116: 2.05 2.08 1.24; O 134: 2.89 -0.84 1.31; O 156: 1.54 2.21 -1.91; O 105: -1.27 1.71 2.61; O 109: -2.71 -1.08 -1.72; O 155: -3.31 0.26 1.13; Ga 26: 1.01 1.18 -3.35; O 77: -2.98 1.58 -1.65; Ga 27: 3.11 0.79 1.97; Zn 58: -2.26 -2.56 1.94", "atoms": [{"line": "O 1s of atom 164", "is": "the most changed O within 4 Å", "neighbours_(and_how_many_O_each_metal_has)": "In at 2.08 Å (5 O), In at 2.10 Å (4 O), In at 2.17 Å (6 O)", "from_the_defect_Å": 2.85, "in_the_perfect_film": "Ga at 1.95 Å (4 O), In at 2.16 Å (5 O), In at 2.25 Å (5 O), In at 2.34 Å (6 O)", "moved_from_there_Å": 0.36, "initial-state_shift_in_r²SCAN_eV": -0.17, "of_which_the_change_from_the_perfect_film_eV": -1.02, "shift_with_the_hole_eV": {"r²SCAN": -0.51, "LAK": -0.51, "HSE06": -0.5}}, {"line": "Ga 2p of atom 29", "is": "a metal with a share of the trapped electrons", "neighbours": "O at 1.88 and 1.88 Å; nearest metal Zn at 2.49 Å", "from_the_defect_Å": 1.68, "in_the_perfect_film": "O at 1.85, 1.86, 1.87 and 1.95 Å; nearest metal In at 3.17 Å", "moved_from_there_Å": 0.94, "s_electrons_gained_in_r²SCAN": 0.23, "initial-state_shift_in_r²SCAN_eV": 0.43, "of_which_the_change_from_the_perfect_film_eV": -0.22, "shift_with_the_hole_eV": {"r²SCAN": 0.03, "LAK": 0.05, "HSE06": 0.02}}], "other_atoms_within_4_Å": {"columns": "the atom (and its neighbours), its distance from the defect in Å, its initial-state shift in r²SCAN, and the change in that from the perfect film, in eV", "rows": ["Zn 69 (3 O, was 4 O) 1.73 0.52 0.56", "In 21 (4 O, was 5 O) 2.56 -0.13 -0.27", "O 160 (InZn2) 2.58 -0.15 0.11", "Zn 59 (4 O) 2.82 0.34 0.66", "O 139 (InGa2) 2.94 0.55 -0.03", "O 90 (GaZn2) 3.08 -0.19 0.25", "O 116 (Ga2Zn) 3.17 0.05 -0.09", "O 134 (InGa) 3.28 -0.65 -0.05", "O 156 (Ga2Zn) 3.31 0.42 0.19", "O 105 (GaZn3) 3.37 0.09 0.08", "O 109 (InGa2) 3.39 0.04 -0.33", "O 155 (InZn3) 3.50 0.08 -0.14", "Ga 26 (4 O) 3.69 0.26 0.04", "O 77 (In2Ga) 3.75 0.18 0.27", "Ga 27 (4 O) 3.76 -0.27 -0.04", "Zn 58 (4 O) 3.92 0.18 0.04"]}, "initial-state_shifts_in_r²SCAN_of_the_cell's_95_O": {"mean_change_from_the_perfect_film_of_the_11_within_4_Å_eV": -0.07, "greatest_eV": {"here": 0.79, "at_the_same_sites_in_the_perfect_film": 0.86}, "number_over_+0.8_eV": {"here": 0, "at_the_same_sites_in_the_perfect_film": 2}}, "mean_seconds_for_one_hole_on_16_vCPUs,_with_the_last_two_starting_from_r²SCAN's_orbitals": {"the start in PBEsol": 231, "r²SCAN": 393, "LAK": 387, "HSE06": 2493}, "run_times": ["r²SCAN ground state, with core levels and field gradients, in VASP, 2 runs (167 to 168 atoms): 611 to 1,044 s each on 16 vCPUs (AMD EPYC, Intel Xeon).", "single points with a core hole in r²SCAN, then LAK, then HSE06, in VASP, 2 runs (167 atoms): 3,351 to 3,660 s each on 16 vCPUs (AMD EPYC, Intel Xeon).", "LAK ground state, with core levels and field gradients, in VASP (167 atoms): 982 s on 16 vCPUs (AMD EPYC).", "HSE06 ground state, with core levels and field gradients, in VASP (167 atoms): 2,276 s on 16 vCPUs (Intel Xeon)."]}